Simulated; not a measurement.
{"formula": "Y2ZrCo2", "space_group": "P4/mbm", "property": "plasma frequency and Fermi velocity", "method": {"name": "r²SCAN", "program": "The DFT code and BoltzTraP2 26.3.1", "known_error": "In our tests on 28 metals, its plasma frequencies missed the measured ones by 13% in the median and were mostly too high, most of all in the magnets Fe and FeSn, at 1.7 and 2.6 times the measured."}, "notes": ["BoltzTraP2 interpolated the bands from 825 irreducible k-points. The sums over the Fermi surface are at 300 K, without spin–orbit coupling. The plasma frequency is Drude's, unscreened. All electrons are taken to have one mean free path λ, which isn't calculated. Correlations that make electrons heavier are left out.", "These are the figures of the magnetic order that is given, and can change much with that order.", "The remaining notes are on the crystal's structure and ground state.", "r²SCAN puts the magnetic metals Cr, Fe and Co too low in energy beside many of their compounds, so one that has been made can seem unstable, most of all where that element is among its competing phases.", "r²SCAN can give a metal moments that are too large, or that the real one lacks, and can choose the wrong order."], "structure": {"cell": {"a": 6.711, "c": 4.575}, "sites": [["Y", "4g", 0.1776, 0.6776, 0], ["Zr", "2b", 0, 0, 0.5], ["Co", "4h", 0.3845, 0.8845, 0.5]], "relaxed_in": "r²SCAN", "starting_structure": "a calculated one from the Alexandria database"}, "values": {"plasma_frequency_eV": 2.2, "rms_fermi_velocity_1e5_m_per_s": 1.97, "resistivity_times_mean_free_path_1e-16_ohm_m2": 22.1, "lowest_plasma_frequency_eV": 2.03, "highest_plasma_frequency_eV": 2.51, "resistivity_times_mean_free_path_along_best_axis_1e-16_ohm_m2": 17.7, "resistivity_times_mean_free_path_along_worst_axis_1e-16_ohm_m2": 25.4}, "ground_state": {"method": "r²SCAN", "program": "dft", "energy_above_hull_meV_per_atom": 155, "magnetic_order": "antiferromagnetic"}, "notes_on_the_results": {"notes": ["The plasma frequency is 2.03 eV in the ab plane and 2.51 along c, with a root mean square of 2.20. On their own k-mesh, these sums have 0.98 states per eV and atom at the Fermi level.", "The resistivity times λ is 25.4 × 10⁻¹⁶ Ω m² in the ab plane and 17.7 along c, with a harmonic mean of 22.1.", "The remaining notes are on the crystal's structure and ground state.", "Another structure of this formula, one from Alexandria in space group Immm, lies 54 meV per atom below the crystal."]}, "run_times": {"this_property": ["r²SCAN single point with band energies, 12 runs (20 atoms, 216 k-points, spin-polarised): from 45 s (bands at 178 k-points) to 3.2 min (bands at 320 k-points) on 16 vCPUs, summing to 25 min.", "BoltzTraP2, band interpolation and Boltzmann transport, 5 runs (20 atoms): from 3 s (26 bands, 30 irreducible k-points) to 11 s (28 bands, 825 irreducible k-points) on 4 vCPUs (Intel Xeon), summing to 27 s.", "Together these used 6.7 vCPU-hours."]}}